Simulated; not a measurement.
{"formula": "Ba2CaCu3F14", "space_group": "C2/c", "property": "effective masses", "method": {"name": "r²SCAN without spin–orbit coupling or phonons, as the bare bands' conductivity masses, averaged over each edge's carriers at 300 K", "program": "The DFT code and BoltzTraP2 26.3.1"}, "notes": ["A carrier's mass is the harmonic mean over directions.", "The distance to the next band is the least at one k-point, among the states within 0.1 eV of the edge.", "The masses are averaged over magnetic domains.", "The moments are held in their order, which a real crystal may have lost at 300 K. Another order, even of nearly the same energy, can halve or double a heavy mass.", "Values are capped at 50 mₑ. A heavier mass is only rough, and the interpolation's noise can make it far too light.", "The remaining notes are on the crystal's structure and ground state.", "r²SCAN can choose the wrong magnetic order, or give one to a crystal that really has none."], "caution": "Some of these results are doubtful; see the notes after them.", "structure": {"cell": {"a": 13.589, "b": 5.303, "c": 14.627, "beta": 92.18}, "sites": [["Ba", "8f", 0.1947, 0.4489, 0.1183], ["Ca", "4e", 0, 0.9211, 0.25], ["Cu", "4a", 0, 0, 0], ["Cu", "8f", 0.1182, 0.4831, 0.3765], ["F", "8f", 0.0118, 0.4421, 0.6591], ["F", "8f", 0.0593, 0.0514, 0.1158], ["F", "8f", 0.081, 0.2938, 0.4809], ["F", "8f", 0.128, 0.1979, 0.2978], ["F", "8f", 0.1191, 0.2215, 0.9526], ["F", "8f", 0.1602, 0.3037, 0.7792], ["F", "8f", 0.2513, 0.0601, 0.5815]], "relaxed_in": "r²SCAN", "starting_structure": "a calculated one from the Materials Project"}, "values": {"electron_mass_mₑ": 17, "electron_masses_by_direction_mₑ": {"along b": 5.8, "at 18° from [10−1]": "over 50", "at 14° from [101]": "over 50"}, "electron_density_of_states_mass_mₑ": 15, "effective_density_of_conduction_states_at_300_K_per_cm3": 1.5e+21, "distance_to_the_next_conduction_band_of_its_spin_eV": 0.0, "hole_mass_mₑ": "over 50", "hole_masses_by_direction_mₑ": {"at 3° from c": "over 50", "along b": "over 50", "at 3° from the normal to the bc plane": "over 50"}, "hole_density_of_states_mass_mₑ": 17, "effective_density_of_valence_states_at_300_K_per_cm3": 1.7e+21, "distance_to_the_next_valence_band_of_its_spin_eV": 0.0}, "ground_state": {"method": "r²SCAN", "program": "dft", "energy_above_hull_meV_per_atom": 0, "magnetic_order": "antiferromagnetic"}, "notes_on_the_results": {"notes": ["Electrons: 5.78 mₑ along b, 440 at 18° from [10−1] and 1300 at 14° from [101], with a harmonic mean of 17.0. Their density-of-states mass, with all bands and valleys, is 15.5 mₑ. At the edge's own wavevector, the next band of its spin lies 0.01 eV higher. Among the states within 0.1 eV of the edge, that vertical distance falls to zero.", "Holes: 100 mₑ at 3° from c, 150 along b and 200 at 3° from the normal to the bc plane, with a harmonic mean of 140. Their density-of-states mass, with all bands and valleys, is 16.6 mₑ. At the edge's own wavevector, the next band of its spin lies 0.03 eV lower. Among the states within 0.1 eV of the edge, that vertical distance falls to zero.", "The gap of these bands, 0.46 eV, is well under HSE06's, 2.05, but HSE06 can overstate the gaps of such compounds, so either may be the nearer.", "The real crystal may be a metal, without these band edges.", "The magnetic cell is twice as large as the crystal's primitive cell. That folds the bands, so the next band can be the same one, brought from another wavevector.", "The remaining notes are on the crystal's structure and ground state.", "Without a U, the gap in r²SCAN of a compound with moments on an open d shell can be several times too narrow."], "on_the_method": {"known_error": "We have no test on magnets or on bands as narrow as its electrons' and holes', whose masses depend strongly on the functional, and whose real carriers often hop as small polarons."}}, "run_times": {"this_property": ["r²SCAN single point with band energies, 10 runs (80 atoms, 48 k-points, spin-polarised): from 2.0 min (bands at 1 k-point) to 9.3 min (bands at 104 k-points) on 16 vCPUs (AMD EPYC), summing to 62 min.", "BoltzTraP2, band interpolation and Boltzmann transport (80 atoms, 20 bands, 196 irreducible k-points): 5 s on 4 vCPUs (AMD EPYC).", "Together these used 17 vCPU-hours."]}}